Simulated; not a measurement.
{"formula": "Y6Sb5S", "space_group": "C2/m", "property": "relaxed structure and formation energy", "method": {"name": "r²SCAN+rVV10", "program": "dft"}, "notes": ["A learned potential took the relaxation's first steps, and DFT finished it. No distortion of lower symmetry was looked for, except any that an order of spins or orbitals brings, so the crystal may be unstable against one.", "The values with spin–orbit coupling rest on a further run, with no atom moved. All the others leave it out.", "The hull is built from a list of measured and predicted phases of these elements, in the same method. Most of those were relaxed by a learned potential and then loosely by DFT, which in a few left the potential's cell as it was.", "In our tests the cohesive energies of 22 transition metals missed by 0.4 eV per atom on average, and a compound carries its elements' errors in proportion.", "The states at the Fermi level are averaged over about 0.1 eV.", "A label such as Y1 counts that element's sites, in the structure's order.", "The formation energy is relative to hcp Y (ferromagnetic in r²SCAN+rVV10, unlike the real metal; the moments lower that metal by about 40 meV per Y atom), rhombohedral Sb and orthorhombic S₈.", "Our list of phases has no other structure of this formula, so none was compared."], "structure": {"cell": {"a": 7.453, "b": 12.9, "c": 7.448, "beta": 109.48}, "sites": [["Y", "4i", 0.2591, 0, 0.7486], ["Y", "8j", 0.2424, 0.3383, 0.7433], ["Sb", "2a", 0, 0, 0], ["Sb", "4g", 0, 0.3296, 0], ["Sb", "4h", 0, 0.166, 0.5], ["S", "2d", 0, 0.5, 0.5]], "relaxed_in": "r²SCAN+rVV10", "before_relaxation": {"source": "a calculated one from the Alexandria database", "space_group": "C2/m", "cell": {"a": 7.495, "b": 12.948, "c": 7.485, "beta": 109.51}, "sites": [["Y", "4i", 0.2605, 0, 0.7491], ["Y", "8j", 0.2411, 0.339, 0.7419], ["Sb", "2a", 0, 0, 0], ["Sb", "4g", 0, 0.3285, 0], ["Sb", "4h", 0, 0.1656, 0.5], ["S", "2d", 0, 0.5, 0.5]]}}, "values": {"formation_energy_eV_per_atom": -1.539, "energy_above_hull_meV_per_atom": 16, "cohesive_energy_eV_per_atom": 5.13, "band_gap_eV": 0.0, "states_at_fermi_level_per_eV_per_atom": 0.19, "unenhanced_sommerfeld_coefficient_mJ_per_K2_per_mol_of_atoms": 0.44, "density_g_per_cm3": 5.78, "volume_Å3_per_atom": 28.13, "magnetic_order": "none", "formation_energy_with_spin_orbit_eV_per_atom": -1.54, "band_gap_with_spin_orbit_eV": 0.0, "states_at_fermi_level_with_spin_orbit_per_eV_per_atom": 0.19, "dimensions_of_bonding": 3, "is_polar": false, "nearest_neighbours_Å": {"Y–S": 2.95, "Y–Sb": 3.04}, "neighbours": {"Y1": "1 S at 2.98 Å and 5 Sb (2 at 3.05, 2 at 3.06 and 1 at 3.11 Å)", "Y2": "1 S at 2.95 Å and 5 Sb (2 at 3.04, 2 at 3.05 and 1 at 3.10 Å)", "Sb1": "6 Y (4 at 3.04 and 2 at 3.11 Å) [octahedron, angles 87 to 93°]", "Sb2": "6 Y (2 at 3.04, 2 at 3.05 and 2 at 3.10 Å) [octahedron]", "Sb3": "6 Y (4 at 3.05 and 2 at 3.06 Å) [octahedron]", "S": "6 Y (4 at 2.95 and 2 at 2.98 Å) [SY₆ octahedron]"}, "lowest_mixture_of_other_formulas": [{"formula": "YSb", "space_group": "Fm-3m", "share_of_atoms": 0.833, "formation_energy_eV_per_atom": -1.405, "structure_is_from": "the Materials Project"}, {"formula": "YS", "space_group": "Fm-3m", "share_of_atoms": 0.167, "formation_energy_eV_per_atom": -2.308, "structure_is_from": "the Materials Project"}], "energy_above_that_mixture_meV_per_atom": 16}, "notes_on_the_results": {"notes": ["The relaxed crystal is itself among the listed phases, one from Alexandria.", "No lower state came from starting with parallel spins."], "on_the_method": {"known_error": "On compounds with a large volume per atom in our tests, it missed measured formation enthalpies by 0.06 eV per atom and volumes by 1.7% on average. Its competing phases and elements may have used any of our builds. Put on one zero, their energies agreed within 0.13 meV per atom in nine of ten, but about one magnetic run in fifty ended in another state."}}, "run_times": {"relaxation_and_ground_state": ["The learned potential PET-MAD, first guess at the structure, which DFT may not use (12 atoms): 14 s on 4 vCPUs (AMD EPYC).", "r²SCAN+rVV10 single point (12 atoms, 3×3×3 k-mesh, spin-polarised): 12 s on 4 vCPUs (AMD EPYC).", "r²SCAN+rVV10 single point, 4 runs (12 atoms): from 7 s (96 k-points, spin-polarised, light settings) to 16 s (288 k-points) on 16 vCPUs (AMD EPYC), summing to 41 s.", "r²SCAN+rVV10 relaxation (12 atoms, 5×5×5 k-mesh, 5 steps): 14 s on 16 vCPUs (AMD EPYC).", "r²SCAN+rVV10 single point with band energies (12 atoms, 135 k-points, bands at 211 k-points): 11 s on 16 vCPUs (AMD EPYC).", "r²SCAN+rVV10 single point with density of states (12 atoms, 4×4×4 k-mesh, 8×8×8 k-mesh for the density of states): 13 s on 16 vCPUs (AMD EPYC).", "r²SCAN+rVV10+SOC single point with density of states (12 atoms, 4×4×4 k-mesh, 8×8×8 k-mesh for the density of states): 45 s on 16 vCPUs (AMD EPYC).", "Together these used 35 vCPU-minutes."]}}